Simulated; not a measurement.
{"material": "amorphous Sn₅₅Si₂₈In₁₇ oxide", "nominal_atomic_percent": {"In": 5.83, "O": 65.69, "Si": 9.61, "Sn": 18.87}, "how_its_cells_were_made": "The learned potential PET-MAD-S 1.6 cooled 6 melts of about 101 atoms (starting temperature 3200 to 3900 K) at 71 to 87 K/ps, with its pressure corrected to DFT's, to 45% of their starting temperature, and then to 300 K in a few ps. VASP, in r²SCAN+rVV10 without spin, then relaxed each glass's atoms and volume at 0 K. Springs kept the hot anions from pairing. So fast a quench leaves more disorder than a real glass has, and the composition may really crystallise or unmix.", "cell": "Number 1 of 6. One cell's values scatter about the glass's.", "atoms_in_the_cell": {"In": 6, "O": 67, "Si": 10, "Sn": 19}, "structure": {"method": "A learned potential's quench, last relaxed in r²SCAN+rVV10 by our DFT code.", "cubic_cell_side_angstrom": 10.942, "positions_angstrom": {"In": [[10.55, 7.94, 2.42], [10.63, 0.27, 5.54], [4.3, 9.75, 7.65], [2.08, 0.97, 10.53], [5.94, 5.61, 9.31], [0.73, 3.78, 9.24]], "O": [[8.55, 10.93, 10.31], [4.6, 3.34, 2.2], [7.66, 2.53, 6.2], [9.42, 3.71, 2.67], [7.14, 1.45, 8.35], [3.26, 10.49, 0.73], [5.69, 10.2, 9.65], [8.7, 9.59, 2.48], [4.77, 4.61, 10.72], [7.31, 10.84, 5.9], [2.86, 7.64, 0.46], [7.01, 4.71, 3.39], [9.67, 1.03, 7.37], [1.02, 3.64, 3.93], [5.99, 9.83, 3.24], [7.54, 8.31, 4.52], [4.54, 6.3, 2.61], [0.61, 6.09, 5.66], [3.16, 8.72, 9.12], [1.03, 6.37, 2.75], [2.78, 2.15, 6.59], [0.14, 7.51, 0.21], [9.78, 2.56, 9.76], [0.05, 4.33, 0.74], [8.65, 7.02, 6.43], [2.5, 3.08, 10.42], [0.32, 9.79, 2.01], [9.34, 5.26, 10.21], [1.09, 5.7, 9.96], [1.28, 10.88, 6.79], [10.07, 4.4, 7.82], [6.19, 8.72, 7.51], [5.61, 7.65, 10.39], [4.59, 4.11, 6.04], [2.25, 4.54, 7.3], [4.12, 9.69, 5.66], [4.82, 1.9, 10.7], [10.1, 6.77, 8.51], [7.13, 7.53, 2.25], [9.93, 9.26, 5.81], [3.32, 6.28, 5.57], [6.55, 1.69, 3.72], [4.68, 6.09, 7.77], [7.62, 6.72, 8.85], [7.04, 5.65, 0.54], [9.62, 6.79, 3.9], [1.68, 7.17, 7.53], [2.62, 8.83, 3.28], [6.04, 6.31, 5.46], [0.31, 9.02, 8.44], [3.99, 0.68, 3.26], [9.82, 1.54, 1.53], [4.31, 3.31, 8.52], [7.31, 2.74, 0.4], [6.39, 0.2, 1.14], [9.02, 4.54, 5.11], [8.26, 8.25, 0.04], [7.67, 4.42, 8.42], [1.08, 0.57, 4.01], [8.59, 9.44, 8.22], [3.19, 0.41, 8.6], [1.09, 1.79, 8.63], [1.64, 1.4, 1.63], [9.65, 1.68, 4.36], [5.25, 1.2, 6.4], [0.24, 10.77, 10.47], [9.42, 6.37, 1.4]], "Si": [[3.55, 3.47, 7.08], [4.77, 5.75, 6.21], [8.92, 5.63, 8.62], [6.81, 1.24, 6.74], [4.08, 3.25, 10.14], [10.66, 5.87, 0.13], [7.3, 8.95, 3.04], [2.03, 5.97, 6.5], [7.94, 6.95, 0.95], [2.09, 1.05, 7.57]], "Sn": [[10.63, 7.68, 6.88], [5.24, 0.01, 4.71], [7.83, 6.19, 4.7], [5.37, 1.58, 2.05], [10.12, 10.66, 8.8], [8.83, 2.83, 7.96], [7.86, 8.94, 6.38], [7.11, 8.62, 9.37], [2.25, 10.64, 2.6], [9.2, 3.33, 0.6], [6.7, 1.01, 10.31], [2.82, 7.11, 2.39], [9.71, 10.6, 0.99], [10.71, 5.12, 3.97], [8.08, 2.98, 4.14], [1.45, 7.7, 9.57], [0.23, 2.11, 2.97], [5.66, 4.92, 1.82], [4.24, 9.01, 10.77]]}}, "density": {"method": "The volume that VASP's r²SCAN+rVV10 gave after the learned potential's quench.", "known_error": "It was 4% from the measured density (root mean square) in 45 oxide glasses and dense films.", "g_per_cm3": 5.45}, "thermal_conductivity": {"method": "Calculated by the harmonic theory of Allen and Feldman, in r²SCAN+rVV10 without spin, by our plane-wave PAW DFT code. That relaxed the cell's atoms again at its volume, to 0.003 eV/Å, and found its force constants by perturbation theory, at 500 eV and Γ. They were interpolated to 4×4×4 wavevectors, with the long-ranged forces of the Born charges. A mode's diffusivity sums its couplings to the others by the heat flux, and we gave that sum's delta function a Gaussian's standard deviation of 1.2 meV, which is four spacings of the lower half of the modes. The modes have Bose–Einstein statistics, and the structure is frozen at every temperature. Anharmonicity, the long free paths of sound waves, any electrons' heat and a film's interfaces are left out.", "known_error": "It usually reads low, and it failed its check on films. For about 55 bulk oxide glasses at room temperature, it gave a median 0.8 of the measured value, and 0.65 to 1.1 for eight in ten. About a quarter of those were measured as diffusivities, which we multiplied by our own heat capacities. For 19 oxide and nitride films the median was 0.8 too, but that range was 0.5 to 1.6, and it predicted the changes between one laboratory's films no better than assuming none. In–Zn and In–Ga–Zn oxides read 0.45 to 0.75, and no oxide of Hf or Zr could be checked. Other temperatures are nearly unchecked, and the cold values can be much lower still, as Si₃N₄'s was at 100 K.", "at_300_k_w_per_m_k": 0.69, "along_x_y_and_z_at_300_k_w_per_m_k": [0.675, 0.718, 0.676], "by_temperature_w_per_m_k": {"100 K": 0.383, "150 K": 0.507, "200 K": 0.59, "250 K": 0.648, "300 K": 0.69, "400 K": 0.741, "500 K": 0.771, "600 K": 0.789}}, "dielectric_response": {"method": "Perturbation theory in r²SCAN+rVV10 by our DFT code, on a shifted 2×2×2 mesh, with the ions' part from the harmonic modes at Γ. One soft mode can dominate that part in a cell.", "known_error": "These weren't themselves checked against measurements. In 356 oxide cells both constants were a median 2% above those of a method in VASP, whose static constant erred by about 25% against measured oxides. That one was 1.6 to 1.8 times too high for five of nine films with much La or Zr, and only 0.4 to 0.6 of the four highest measured constants, those of Nb₂O₅, SrTa₂O₆, LaLuO₃ and a bismuth borate.", "electronic_dielectric_constant": 3.7, "static_dielectric_constant": 12.0, "mean_born_charges_e": {"In": 3.33, "O": -1.93, "Si": 3.36, "Sn": 3.98}}, "run_times": ["r²SCAN+rVV10 relaxation, perturbation theory with a field and Allen–Feldman sums in our DFT code (102 atoms): 563 s on 16 vCPUs (AMD EPYC)."]}